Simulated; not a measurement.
{"formula": "NdVO4", "space_group": "I4_1/amd", "property": "the optical frequencies, with the atoms that move in each", "method": {"name": "lattice dynamics at Γ, starting from the crystal as relaxed in SCAN", "program": "VASP 6.6.1", "run_in": "SCAN", "as_run": ["VASP calculated the vibrations at Γ from displacements in SCAN, for the relaxed crystal."], "in_general": "The harmonic frequencies at the zone centre of the primitive cell are calculated in the ground state's own method and magnetic order, for a metal or an insulator. They leave out the longitudinal shift, anharmonicity and the rest of the zone, so they can't show that a crystal is stable. Against 15 or more crystals' measurements, r²SCAN's and HSE06's highest frequency was typically 2 or 3% off, more if soft. Our DFT code gives the force constants, or VASP the forces on displaced atoms, from which our own scripts take them. The scripts impose the crystal's symmetry and the acoustic sum rule, and find the modes.", "caveats": ["Our PAW files hold the 4f electrons of Nd in the core, as those of a trivalent ion, so its 4f moments and levels are left out unless a method treats that shell by name."]}, "notes": ["VASP calculated the vibrations at Γ from displacements in SCAN, for the relaxed crystal."], "structure": {"origin_choice": 2, "cell": {"a": 7.337, "c": 6.424}, "sites": [["Nd", "4a", 0, 0.75, 0.125], ["V", "4b", 0, 0.25, 0.375], ["O", "16h", 0, 0.0704, 0.206]], "relaxed_in": "SCAN", "starting_structure": "a measured one from the Crystallography Open Database"}, "values": {"lowest_optical_vibration_at_Γ_in_cm⁻¹": 83, "highest_vibration_at_Γ_without_the_longitudinal_shift_in_cm⁻¹": 900}, "notes_on_the_results": {"notes": ["Optical vibrations at Γ in cm⁻¹, each with the element that has the largest share of its kinetic energy: 83 (100% O), 116 (×2, 56% Nd), 129 (86% Nd), 155 (×2, 57% O), 161 (100% O), 168 (×2, 38% O), 226 (46% O), 243 (×2, 64% O), 246 (51% O), 266 (×2, 91% O), 267 (100% O), 306 (×2, 79% O), 337 (100% O), 381 (×2, 89% O), 387 (100% O), 451 (68% O), 456 (100% O), 478 (77% O), 791 (×2, 67% O), 818 (61% O), 824 (66% O), 830 (×2, 68% O), 891 (100% O), 900 (100% O). In a polar crystal these are the transverse frequencies.", "Each element's frequency in cm⁻¹, if one of its atoms moved in every primitive cell, all in step, with the other atoms held, as a root mean square over sites and directions: Nd 147, V 517 and O 494. The root mean square of all the frequencies at Γ, with the three acoustic ones as zero, is 459 cm⁻¹."]}, "run_times": {"this_calculation": ["VASP, SCAN forces in one displaced cell for Γ phonons, 12 runs (12 atoms, 45 k-points): 1.9 to 3.1 min each on 16 vCPUs (AMD EPYC), summing to 30 min."]}}